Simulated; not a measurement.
{"formula": "MgZnSn2As4", "space_group": "I-4", "property": "point defect", "of": {"defect": "interstitial H"}, "method": {"name": "HSE06 supercell at one k-point, with the atoms held where r²SCAN+rVV10 left them after a search in PBEsol, and corrected for its size", "program": "VASP 6.6.1, with our DFT code for the band gap and the permittivities, and pydefect 0.10.1 for the correction", "known_error": "Hydrogen's levels were 0.09 eV from measured ones on average in eight semiconductors."}, "notes": ["Charges from +1 to −1 were calculated, in a supercell of 48 atoms whose images lie 11.1 Å apart. There, at one mean-value k-point, away from Γ, VASP relaxed ten defect structures with PBEsol, and then, with r²SCAN+rVV10, the best at each charge that the defect held. A relaxation stops, often at its first step in the second functional, once it is predicted to gain under 4 meV more in the first or 8 meV in the second, and that gain is counted. One that runs out of steps may have up to 50 meV left. The size correction (after Kumagai and Oba) uses a static permittivity of 13.6 to 14.1 by axis.", "Only its likeliest places were calculated, so a lower one may have been missed. Only the nearest neighbours are listed, so longer bonds may be left out.", "A shallow level's depth isn't the hybrid's own, since the model takes its mass and permittivity from the study in r²SCAN."], "caution": "The crystal's structure or ground state is in some doubt; see the notes after the results.", "values": {"host_band_gap_eV": 0.97, "stable_charges": [1, 0], "transition_levels": [{"charges": "+1/0", "above_valence_band_eV": 0.97, "below_conduction_band_eV": 0.0, "kind": "shallow donor"}]}, "structure": {"cell": {"a": 5.942, "c": 11.848}, "sites": [["Mg", "2a", 0, 0, 0], ["Zn", "2c", 0, 0.5, 0.25], ["Sn", "2b", 0, 0, 0.5], ["Sn", "2d", 0, 0.5, 0.75], ["As", "8g", 0.2376, 0.2593, 0.1288]], "relaxed_in": "r²SCAN+rVV10", "starting_structure": "a calculated one from the Open Quantum Materials Database"}, "ground_state": {"method": "r²SCAN+rVV10", "program": "our DFT code", "energy_above_hull_meV_per_atom": 8, "magnetic_order": "none"}, "notes_on_the_results": {"notes": ["VASP then ran HSE06 on two of the defect's structures and on the perfect cell, with the atoms held. Those are the states that were stable in r²SCAN or might become so, and the hybrid hasn't tested any other charge. The valence-band top is the perfect cell's highest level, moved by r²SCAN's step from its k-point to the true top, and the gap of 1.0 eV is HSE06's by our DFT code. These values leave out spin–orbit coupling, which narrows the ground state's gap by 0.08 eV.", "As the Fermi level rises through the gap, the defect's charge goes from +1 to 0. (+1/0) is shallow: no deeper state of its electron was found, and a hydrogen-like model with a calculated band mass of 0.081 free-electron masses binds it by under 0.01 eV. No negative state was found to be stable in the gap (though the crossing (+1/−1) lies only 0.10 eV inside the conduction band).", "Counting from the valence-band top, the study from r²SCAN+rVV10's energies, in the same gap, has (+1/−1) at 0.91 eV.", "At a charge of +1, it has 1 As at 1.54 Å.", "The remaining notes are on the crystal's structure and ground state.", "At its size, the gap in r²SCAN+rVV10 is typically 20 to 40% too narrow, by our tests, and can be under half the real one."]}, "run_times": {"this_property": ["Our DFT code, r²SCAN single point, 2 runs (8 atoms): 8 s (4×4×4 k-mesh) and 13 s (200 k-points) on 4 vCPUs.", "Our DFT code, r²SCAN single point with band energies, 3 runs (8 atoms): from 9 s (5×5×5 k-mesh, bands at 4 k-points) to 29 s (128 k-points, bands at 97 k-points) on 4 vCPUs (AMD EPYC), summing to 49 s.", "Our DFT code, HSE06 single point with band energies (8 atoms, 75 k-points, bands at 1 k-point): 51 s on 16 vCPUs (AMD EPYC).", "Our DFT code, r²SCAN DFPT Γ-point phonons, permittivity and Born charges with their ground state (8 atoms, 200 k-points, further k-points of its own for the field's response): 2.3 min on 16 vCPUs (AMD EPYC).", "pydefect, finite-size charge corrections, 13 runs: 2 to 3 s each on 4 vCPUs, summing to 28 s.", "Its runs, timed or not, include those on the perfect crystal, and the semilocal search for the defect's structures."]}}